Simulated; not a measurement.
{"series": "Exchange of hydroxide, oxide or water for C₃H₄O₄, to give As(V) with n × malonate, at a net charge of −1", "what_changes": "the number of ligands, n", "about": "These values are gathered from the members' own records, and the series may have further members that aren't given here. A pair of members is compared in the methods that have both. The methods disagree on it if two put it in opposite orders, each by more than any stated margin, and it's otherwise too close to tell if one is within that margin. Signs are counted likewise. A percentage is null where the mean size is within the margin. Agreement between methods doesn't show that they're right.", "quantities": [{"quantity": "log₁₀ K of exchange, with 12 outer waters", "methods_and_checks": ["Single points in def2-TZVPD and SMD water, with any CCSD(T) in a local approximation (DLPNO) and near its basis limit, on B3LYP-D4's structures and vibrations of the lowest forms that a learned potential proposed, at 25 °C. Any CCSD(T) has ωB97M-V's outer waters. All methods share their arrangements, which scatter by about 6 kJ/mol a solute, so small differences between members may be chance. We found too few measured constants of this sort to check it. As a rough guide, this is the check of our binding constants. Against 553 binding constants that were measured, or follow from measured constants, ωB97M-V's values with 12 outer waters were 2.5 powers of ten off on average (50% of their mean size), with a mean error of +1.8."], "members": [{"member": "n = 1", "note": "[AsO₂(OH)₂]⁻ + C₃H₄O₄ ⇌ [As(C₃H₂O₄)(OH)₄]⁻.", "ωB97M-V": -5.4, "PBE0-D3(BJ)": -6.9, "r²SCAN-D4": -6.2, "CCSD(T)": -9.3}, {"member": "n = 2", "note": "[As(C₃H₂O₄)(OH)₄]⁻ + C₃H₄O₄ ⇌ [As(C₃H₃O₄)₂(OH)₄]⁻.", "ωB97M-V": -0.3, "PBE0-D3(BJ)": -3.6, "r²SCAN-D4": -1.5}], "agreement": {"margin": 0.5, "all methods": {"on_each_member's_sign": {"agree": 1, "disagree": 0, "too_close_to_tell": 1}, "on_each_pair's_order": {"agree": 1, "disagree": 0}}, "PBE0-D3(BJ) against ωB97M-V": {"on_each_member's_sign": {"agree": 1, "disagree": 0, "too_close_to_tell": 1}, "on_each_pair's_order": {"agree": 1, "disagree": 0}, "mean_difference": -2.4, "mean_absolute_difference_as_percent_of_the_mean_size": 84.2, "mean_absolute_difference_in_changes_between_members_as_percent_of_their_mean_size": 35.3}, "r²SCAN-D4 against ωB97M-V": {"on_each_member's_sign": {"agree": 1, "disagree": 0, "too_close_to_tell": 1}, "on_each_pair's_order": {"agree": 1, "disagree": 0}, "mean_difference": -1.0, "mean_absolute_difference_as_percent_of_the_mean_size": 35.1, "mean_absolute_difference_in_changes_between_members_as_percent_of_their_mean_size": 7.8}}}, {"quantity": "log₁₀ K of exchange, with no outer waters", "methods_and_checks": ["Single points in def2-TZVPD and SMD water, with any CCSD(T) in a local approximation (DLPNO) and near its basis limit, on B3LYP-D4's structures and vibrations of the lowest forms that a learned potential proposed, at 25 °C. Each species' form was chosen by ωB97M-V, allowing for outer waters, and so needn't be its lowest without them, or in another method. We found too few measured constants of this sort to check it. As a rough guide, this is the check of our binding constants. Against 553 binding constants that were measured, or follow from measured constants, ωB97M-V's values with no outer waters were 9.3 powers of ten off on average (185% of their mean size), with a mean error of +9.3."], "members": [{"member": "n = 1", "note": "[AsO₂(OH)₂]⁻ + C₃H₄O₄ ⇌ [As(C₃H₂O₄)(OH)₄]⁻.", "ωB97M-V": -2.8, "PBE0-D3(BJ)": -2.1, "r²SCAN-D4": -0.6, "LC-ωPBE-D3(BJ)": -3.1, "CCSD(T)": -6.6}, {"member": "n = 2", "note": "[As(C₃H₂O₄)(OH)₄]⁻ + C₃H₄O₄ ⇌ [As(C₃H₃O₄)₂(OH)₄]⁻.", "ωB97M-V": -3.1, "PBE0-D3(BJ)": -4.0, "r²SCAN-D4": -2.3, "LC-ωPBE-D3(BJ)": -4.2}], "agreement": {"margin": 0.5, "all methods": {"on_each_member's_sign": {"agree": 2, "disagree": 0}, "on_each_pair's_order": {"agree": 0, "disagree": 0, "too_close_to_tell": 1}}, "PBE0-D3(BJ) against ωB97M-V": {"on_each_member's_sign": {"agree": 2, "disagree": 0}, "on_each_pair's_order": {"agree": 0, "disagree": 0, "too_close_to_tell": 1}, "mean_difference": -0.1, "mean_absolute_difference_as_percent_of_the_mean_size": 27.1, "mean_absolute_difference_in_changes_between_members_as_percent_of_their_mean_size": null}, "r²SCAN-D4 against ωB97M-V": {"on_each_member's_sign": {"agree": 2, "disagree": 0}, "on_each_pair's_order": {"agree": 0, "disagree": 0, "too_close_to_tell": 1}, "mean_difference": 1.5, "mean_absolute_difference_as_percent_of_the_mean_size": 50.8, "mean_absolute_difference_in_changes_between_members_as_percent_of_their_mean_size": null}, "LC-ωPBE-D3(BJ) against ωB97M-V": {"on_each_member's_sign": {"agree": 2, "disagree": 0}, "on_each_pair's_order": {"agree": 0, "disagree": 0, "too_close_to_tell": 1}, "mean_difference": -0.7, "mean_absolute_difference_as_percent_of_the_mean_size": 23.7, "mean_absolute_difference_in_changes_between_members_as_percent_of_their_mean_size": null}}}, {"quantity": "the product's shortest bond from the centre to that ligand, in Å", "methods_and_checks": ["B3LYP-D4 in C-PCM water, with no outer waters. Each species' form was chosen by ωB97M-V, allowing for outer waters, and so needn't be its lowest without them, or in another method."], "members": [{"member": "n = 1", "note": "In [As(C₃H₂O₄)(OH)₄]⁻.", "B3LYP-D4": 1.975}, {"member": "n = 2", "note": "In [As(C₃H₃O₄)₂(OH)₄]⁻.", "B3LYP-D4": 2.011}]}]}